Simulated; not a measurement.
{"formula": "GdNi", "space_group": "Cmcm", "property": "magnetic moments under pressure", "method": {"name": "r²SCAN, from cells of slightly less and more volume with the shape and atoms relaxed, at 0 K", "program": "dft", "known_error": "In our tests of r²SCAN on three strongly magnetic metals, the net moment's fall with pressure was within 12% of the measured one in two of them, but three times too small in YFe₂, and in 29 crystals whose d ln m/d ln V was 1 or more, another meta-GGA found no magnetic order in half, and typically differed by a factor of two in the rest."}, "notes": ["The remaining notes are on the crystal's structure and ground state.", "r²SCAN can choose the wrong magnetic order in a metal."], "structure": {"cell": {"a": 3.773, "b": 10.36, "c": 4.166}, "sites": [["Gd", "4c", 0, 0.1393, 0.25], ["Ni", "4c", 0, 0.4311, 0.25]], "relaxed_in": "r²SCAN", "starting_structure": "a measured one from the Crystallography Open Database"}, "values": {"log_moment_slope_with_log_volume": 0.14, "hydrostatic_bulk_modulus_GPa": 74.0}, "ground_state": {"method": "r²SCAN", "program": "dft", "energy_above_hull_meV_per_atom": 0, "magnetic_order": "ferromagnetic"}, "notes_on_the_results": {"notes": ["With 2% less and more volume (steps of 0.02 in ln V), and the shape and atoms relaxed, in the same magnetic order, the pressure changes by +1.54 and −1.42 GPa, which is a bulk modulus of 74.0 GPa. Each 1% of volume changes a by 0.38%, b by 0.47% and c by 0.15%.", "The integral of the spin density's size, which is 3.91 μB per atom, changes by −0.28% when squeezed and by +0.26% when stretched, so d ln m/d ln V is 0.14. The net moment changes by −0.003 and +0.001 μB per formula unit."]}, "run_times": {"this_property": ["r²SCAN relaxation in a fixed cell, 6 runs (4 atoms, 2,560 k-points, spin-polarised): from 22 s (1 step) to 69 s (4 steps) on 16 vCPUs (AMD EPYC), summing to 4.1 min."]}}